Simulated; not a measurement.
{"material": "Al₀.₃₁₂₅Ga₀.₆₈₇₅N/GaN on Al₀.₄₃₇₅Ga₀.₅₆₂₅N(0001)", "family": "junctions of wurtzite nitrides and oxides", "design": {"substrate": "Al0.4375Ga0.5625N", "face": "0001", "first": "Al0.3125Ga0.6875N", "second": "GaN"}, "junction": "Al₀.₃₁₂₅Ga₀.₆₈₇₅N/GaN on Al₀.₄₃₇₅Ga₀.₅₆₂₅N(0001)", "substrate": "Al0.4375Ga0.5625N", "face": "0001", "method": "VASP. Each layer is strained to the substrate's lattice and relaxed in r²SCAN+rVV10. Its band edges are HSE06's, plus the shift that spin–orbit coupling gives the valence edge in r²SCAN. A superlattice of the two, relaxed in r²SCAN, lines them up. An alloy's conduction edge is the centre of its lowest unfolded valley.", "check_against_measurements": {"summary": "Against ten measured wurtzite junctions, all with GaN or ZnO as one side, changes in the barrier for holes were worse than predicting none. That comes from ScAlN on GaN, which missed a second-hand value (Jin et al., 2020, as quoted by Lonergan et al., 2026) by 0.79 eV. Our DFT code gives the same barrier within 0.01, and the cause is unchecked. Scandium was left out of these rules after that was seen. The other nine missed by 0.07 on average, where their measured barriers average only 0.11 and none is over 0.25, so they miss the bar too. Of four barriers for electrons, two came out at about half the measured value, and one at over twice it. Larger barriers are unchecked, and the gaps weren't scored.", "properties": {"barrier for electrons": {"bar": "missed, with only four measured junctions against the six needed, which were 0.18 eV off on barriers that average 0.33", "least_change_taken_as_resolved": "0.35 eV"}, "barrier for holes": {"bar": "missed, with an error in a change of 0.25 eV, or 0.09 without one junction with scandium, where predicting no change has 0.17 and the bar is half of that", "least_change_taken_as_resolved": "0.35 eV"}}, "failed": {"barrier for holes, counting one junction with scandium, which was then left out of the family": "an error in a change of 0.25 eV, against a bar of 0.09 and 0.17 for predicting no change"}}, "limits": "The atoms are at rest and the interfaces abrupt. Each layer is taken as coherent and uniform, whether or not it could be grown so. This method's gaps are mostly too small, by up to about 0.3 eV in cubic III–V compounds, 0.5 in cubic II–VI ones and 0.9 in ZnO, so it can close a narrow gap that is really open. On this polar face the layers' polarisation gives them fields. The barriers are the steps at the interfaces, without those. An alloy's small cell can split its top valence bands without any strain, which lifts its valence edge. The small cell also mixes the valleys, so the conduction edge can lie 0.3 eV above the cell's lowest level, and is then uncertain by about 0.1. The line-up is the mean over two cuts of the alloy's cell, of which the first is shown.", "definition": "A barrier is the step in energy that a carrier meets in passing from the first layer into the second, as the mean of the superlattice's two interfaces. For electrons it is the second layer's conduction edge less the first's, and for holes the first layer's valence edge less the second's.", "barriers_eV": {"HSE06": {"electrons": -0.343, "holes": -0.273}, "HSE06 with spin–orbit coupling": {"electrons": -0.343, "holes": -0.273}}, "alignment_as_calculated": "of type I, with both carriers in the second layer, though its smaller barrier is near enough to zero for the method's error to change the type", "fields_along_0001_in_the_superlattices_layers_MV_per_cm": [1.2, -1.3], "first_layer": {"material": "Al0.3125Ga0.6875N", "cell": "one special quasirandom structure of 32 atoms", "unstrained_a_by_Vegards_law_A": 3.157, "mean_strain_in_plane_percent": -0.32, "strain_along_growth_axis_percent": 0.3, "mean_tensile_stress_in_plane_GPa": -1.2, "mean_bond_lengths_A": {"Al–N": 1.893, "Ga–N": 1.942}, "band_gap_eV": {"HSE06": 3.9, "HSE06 with spin–orbit coupling": 3.898}, "HSE06_valleys_above_conduction_edge_eV": {"Γ": [0.0], "U": [1.71, 1.71, 1.71], "K": [2.33], "M": [2.63, 2.63, 2.64]}, "r2SCAN_splitting_of_top_two_valence_bands_by_strain_and_the_cells_low_symmetry_eV": 0.011, "structure_before_relaxing": {"cell_A": [[6.294, 0.0, 0.0], [-3.147, 5.451, 0.0], [0.0, 0.0, 10.249]], "symbols": ["Al", "N", "Ga", "N", "Al", "N", "Ga", "N", "Al", "N", "Ga", "N", "Ga", "N", "Ga", "N", "Ga", "N", "Al", "N", "Ga", "N", "Ga", "N", "Al", "N", "Ga", "N", "Ga", "N", "Ga", "N"], "positions_A": [[0.0, 1.817, 1.281], [0.0, 1.817, 3.203], [1.574, 0.908, 3.844], [1.574, 0.908, 0.641], [0.0, 1.817, 6.406], [0.0, 1.817, 8.328], [1.574, 0.908, 8.968], [1.574, 0.908, 5.765], [-1.574, 4.542, 1.281], [-1.574, 4.542, 3.203], [0.0, 3.634, 3.844], [0.0, 3.634, 0.641], [-1.574, 4.542, 6.406], [-1.574, 4.542, 8.328], [0.0, 3.634, 8.968], [0.0, 3.634, 5.765], [3.147, 1.817, 1.281], [3.147, 1.817, 3.203], [4.72, 0.908, 3.844], [4.72, 0.908, 0.641], [3.147, 1.817, 6.406], [3.147, 1.817, 8.328], [4.72, 0.908, 8.968], [4.72, 0.908, 5.765], [1.574, 4.542, 1.281], [1.574, 4.542, 3.203], [3.147, 3.634, 3.844], [3.147, 3.634, 0.641], [1.574, 4.542, 6.406], [1.574, 4.542, 8.328], [3.147, 3.634, 8.968], [3.147, 3.634, 5.765]]}, "structure_after_relaxing": {"cell_A": [[6.294, 0.0, 0.0], [-3.147, 5.451, 0.0], [0.0, 0.0, 10.261]], "symbols": ["Al", "N", "Ga", "N", "Al", "N", "Ga", "N", "Al", "N", "Ga", "N", "Ga", "N", "Ga", "N", "Ga", "N", "Al", "N", "Ga", "N", "Ga", "N", "Al", "N", "Ga", "N", "Ga", "N", "Ga", "N"], "positions_A": [[-0.003, 1.816, 1.285], [-0.036, 1.797, 3.174], [1.564, 0.908, 3.836], [1.536, 0.893, 0.682], [-0.006, 1.815, 6.392], [-0.003, 1.819, 8.287], [1.564, 0.913, 8.985], [1.538, 0.927, 5.788], [-1.571, 4.543, 1.273], [-1.571, 4.545, 3.159], [0.0, 3.631, 3.824], [0.002, 3.63, 0.705], [-1.57, 4.542, 6.409], [-1.571, 4.54, 8.356], [0.002, 3.625, 8.997], [0.001, 3.594, 5.778], [3.149, 1.813, 1.288], [3.18, 1.794, 3.236], [4.729, 0.906, 3.83], [4.758, 0.889, 0.676], [3.154, 1.812, 6.397], [3.149, 1.816, 8.351], [4.73, 0.911, 8.987], [4.759, 0.927, 5.73], [1.571, 4.546, 1.284], [1.57, 4.585, 3.179], [3.146, 3.641, 3.824], [3.144, 3.672, 0.693], [1.571, 4.549, 6.399], [1.571, 4.543, 8.346], [3.145, 3.636, 8.998], [3.148, 3.636, 5.766]]}}, "second_layer": {"material": "GaN", "cell": "four atoms", "unstrained_a_by_Vegards_law_A": 3.182, "mean_strain_in_plane_percent": -1.1, "strain_along_growth_axis_percent": 0.53, "mean_tensile_stress_in_plane_GPa": -5.2, "mean_bond_lengths_A": {"Ga–N": 1.936}, "band_gap_eV": {"HSE06": 3.284, "HSE06 with spin–orbit coupling": 3.282}, "HSE06_valleys_above_conduction_edge_eV": {"Γ": [0.0], "U": [2.09, 2.09, 2.09], "K": [2.89], "M": [3.23, 3.23, 3.23]}, "r2SCAN_splitting_of_top_two_valence_bands_eV": 0.005, "structure_before_relaxing": {"cell_A": [[3.147, 0.0, 0.0], [-1.574, 2.725, 0.0], [0.0, 0.0, 5.216]], "symbols": ["Ga", "N", "Ga", "N"], "positions_A": [[0.0, 1.817, 1.304], [0.0, 1.817, 3.26], [1.574, 0.908, 3.912], [1.574, 0.908, 0.652]]}, "structure_after_relaxing": {"cell_A": [[3.147, 0.0, 0.0], [-1.574, 2.725, 0.0], [0.0, 0.0, 5.208]], "symbols": ["Ga", "N", "Ga", "N"], "positions_A": [[0.0, 1.817, 1.305], [-0.0, 1.817, 3.252], [1.573, 0.908, 3.909], [1.574, 0.908, 0.648]]}}, "superlattice_before_relaxing": {"cell_A": [[6.294, 0.0, 0.0], [-3.147, 5.451, 0.0], [0.0, 0.0, 31.016]], "symbols": ["Al", "N", "Ga", "N", "Al", "N", "Ga", "N", "Al", "N", "Ga", "N", "Ga", "N", "Ga", "N", "Ga", "N", "Al", "N", "Ga", "N", "Ga", "N", "Al", "N", "Ga", "N", "Ga", "N", "Ga", "N", "Al", "N", "Ga", "N", "Al", "N", "Ga", "N", "Ga", "N", "Al", "N", "Al", "N", "Ga", "N", "Ga", "N", "Ga", "N", "Ga", "N", "Ga", "N", "Ga", "N", "Ga", "N", "Ga", "N", "Ga", "N", "Ga", "N", "Ga", "N", "Ga", "N", "Ga", "N", "Ga", "N", "Ga", "N", "Ga", "N", "Ga", "N", "Ga", "N", "Ga", "N", "Ga", "N", "Ga", "N", "Ga", "N", "Ga", "N", "Ga", "N", "Ga", "N"], "positions_A": [[-0.003, 1.816, 1.285], [-0.036, 1.797, 3.174], [1.564, 0.908, 3.836], [1.536, 0.893, 0.682], [-0.006, 1.815, 6.392], [-0.003, 1.819, 8.287], [1.564, 0.913, 8.985], [1.538, 0.927, 5.788], [-1.571, 4.543, 1.273], [-1.571, 4.545, 3.159], [0.0, 3.631, 3.824], [0.002, 3.63, 0.705], [-1.57, 4.542, 6.409], [-1.571, 4.54, 8.356], [0.002, 3.625, 8.997], [0.001, 3.594, 5.778], [3.149, 1.813, 1.288], [3.18, 1.794, 3.236], [4.729, 0.906, 3.83], [4.758, 0.889, 0.676], [3.154, 1.812, 6.397], [3.149, 1.816, 8.351], [4.73, 0.911, 8.987], [4.759, 0.927, 5.73], [1.571, 4.546, 1.284], [1.57, 4.585, 3.179], [3.146, 3.641, 3.824], [3.144, 3.672, 0.693], [1.571, 4.549, 6.399], [1.571, 4.543, 8.346], [3.145, 3.636, 8.998], [3.148, 3.636, 5.766], [-0.003, 1.816, 11.546], [-0.036, 1.797, 13.435], [1.564, 0.908, 14.096], [1.536, 0.893, 10.942], [-1.571, 4.543, 11.534], [-1.571, 4.545, 13.419], [0.0, 3.631, 14.085], [0.002, 3.63, 10.965], [3.149, 1.813, 11.549], [3.18, 1.794, 13.497], [4.729, 0.906, 14.09], [4.758, 0.889, 10.937], [1.571, 4.546, 11.545], [1.57, 4.585, 13.44], [3.146, 3.641, 14.085], [3.144, 3.672, 10.953], [0.0, 1.817, 16.696], [0.0, 1.817, 18.644], [1.573, 0.908, 19.3], [1.574, 0.908, 16.04], [0.0, 1.817, 21.904], [0.0, 1.817, 23.852], [1.573, 0.908, 24.509], [1.574, 0.908, 21.248], [0.0, 1.817, 27.113], [0.0, 1.817, 29.06], [1.573, 0.908, 29.717], [1.574, 0.908, 26.456], [-1.573, 4.542, 16.696], [-1.574, 4.542, 18.644], [-0.0, 3.634, 19.3], [-0.0, 3.634, 16.04], [-1.573, 4.542, 21.904], [-1.574, 4.542, 23.852], [-0.0, 3.634, 24.509], [-0.0, 3.634, 21.248], [-1.573, 4.542, 27.113], [-1.574, 4.542, 29.06], [-0.0, 3.634, 29.717], [-0.0, 3.634, 26.456], [3.147, 1.817, 16.696], [3.147, 1.817, 18.644], [4.72, 0.908, 19.3], [4.72, 0.908, 16.04], [3.147, 1.817, 21.904], [3.147, 1.817, 23.852], [4.72, 0.908, 24.509], [4.72, 0.908, 21.248], [3.147, 1.817, 27.113], [3.147, 1.817, 29.06], [4.72, 0.908, 29.717], [4.72, 0.908, 26.456], [1.574, 4.542, 16.696], [1.574, 4.542, 18.644], [3.147, 3.634, 19.3], [3.147, 3.634, 16.04], [1.574, 4.542, 21.904], [1.574, 4.542, 23.852], [3.147, 3.634, 24.509], [3.147, 3.634, 21.248], [1.574, 4.542, 27.113], [1.574, 4.542, 29.06], [3.147, 3.634, 29.717], [3.147, 3.634, 26.456]]}, "superlattice_after_relaxing": {"cell_A": [[6.294, 0.0, 0.0], [-3.147, 5.451, 0.0], [0.0, 0.0, 31.016]], "symbols": ["Al", "N", "Ga", "N", "Al", "N", "Ga", "N", "Al", "N", "Ga", "N", "Ga", "N", "Ga", "N", "Ga", "N", "Al", "N", "Ga", "N", "Ga", "N", "Al", "N", "Ga", "N", "Ga", "N", "Ga", "N", "Al", "N", "Ga", "N", "Al", "N", "Ga", "N", "Ga", "N", "Al", "N", "Al", "N", "Ga", "N", "Ga", "N", "Ga", "N", "Ga", "N", "Ga", "N", "Ga", "N", "Ga", "N", "Ga", "N", "Ga", "N", "Ga", "N", "Ga", "N", "Ga", "N", "Ga", "N", "Ga", "N", "Ga", "N", "Ga", "N", "Ga", "N", "Ga", "N", "Ga", "N", "Ga", "N", "Ga", "N", "Ga", "N", "Ga", "N", "Ga", "N", "Ga", "N"], "positions_A": [[-0.003, 1.816, 1.27], [-0.037, 1.796, 3.16], [1.564, 0.908, 3.827], [1.539, 0.89, 0.67], [-0.005, 1.815, 6.388], [-0.003, 1.819, 8.284], [1.563, 0.914, 8.987], [1.538, 0.927, 5.78], [-1.572, 4.542, 1.264], [-1.572, 4.544, 3.148], [0.0, 3.63, 3.816], [0.002, 3.633, 0.692], [-1.569, 4.543, 6.406], [-1.571, 4.542, 8.353], [0.001, 3.625, 8.996], [0.001, 3.594, 5.771], [3.15, 1.813, 1.281], [3.181, 1.795, 3.229], [4.73, 0.906, 3.823], [4.755, 0.887, 0.662], [3.155, 1.812, 6.394], [3.149, 1.816, 8.349], [4.73, 0.912, 8.99], [4.759, 0.928, 5.723], [1.571, 4.545, 1.274], [1.571, 4.585, 3.169], [3.146, 3.642, 3.819], [3.145, 3.673, 0.675], [1.571, 4.55, 6.396], [1.57, 4.544, 8.343], [3.145, 3.636, 8.996], [3.148, 3.637, 5.762], [-0.002, 1.817, 11.552], [-0.036, 1.797, 13.443], [1.567, 0.905, 14.099], [1.536, 0.893, 10.945], [-1.572, 4.543, 11.534], [-1.573, 4.543, 13.418], [0.0, 3.635, 14.089], [0.003, 3.63, 10.965], [3.149, 1.815, 11.554], [3.182, 1.797, 13.5], [4.727, 0.905, 14.09], [4.759, 0.89, 10.941], [1.572, 4.545, 11.546], [1.572, 4.584, 13.44], [3.146, 3.642, 14.097], [3.144, 3.673, 10.95], [-0.008, 1.813, 16.685], [-0.003, 1.816, 18.64], [1.574, 0.91, 19.294], [1.571, 0.907, 16.045], [0.0, 1.816, 21.906], [0.0, 1.816, 23.86], [1.574, 0.908, 24.515], [1.574, 0.909, 21.248], [0.0, 1.818, 27.122], [0.0, 1.82, 29.073], [1.57, 0.908, 29.732], [1.574, 0.908, 26.469], [-1.573, 4.542, 16.697], [-1.573, 4.542, 18.646], [0.001, 3.633, 19.297], [0.0, 3.634, 16.039], [-1.574, 4.542, 21.903], [-1.574, 4.542, 23.857], [-0.001, 3.634, 24.512], [0.001, 3.633, 21.25], [-1.573, 4.541, 27.124], [-1.572, 4.54, 29.078], [0.001, 3.633, 29.74], [-0.001, 3.634, 26.465], [3.155, 1.812, 16.68], [3.15, 1.815, 18.636], [4.72, 0.908, 19.301], [4.724, 0.906, 15.988], [3.146, 1.817, 21.906], [3.147, 1.817, 23.859], [4.72, 0.908, 24.515], [4.72, 0.908, 21.253], [3.147, 1.817, 27.127], [3.146, 1.817, 29.083], [4.723, 0.906, 29.728], [4.72, 0.908, 26.469], [1.573, 4.55, 16.686], [1.573, 4.545, 18.64], [3.146, 3.633, 19.294], [3.147, 3.637, 16.044], [1.574, 4.542, 21.906], [1.574, 4.542, 23.86], [3.147, 3.633, 24.514], [3.146, 3.633, 21.248], [1.572, 4.541, 27.121], [1.571, 4.54, 29.073], [3.145, 3.636, 29.734], [3.147, 3.633, 26.469]]}, "run_times": ["r²SCAN+rVV10 relaxation of a strained layer in VASP, 2 runs (4 to 32 atoms): 118 to 988 s each on 16 vCPUs (AMD EPYC).", "r²SCAN and HSE06 levels of a strained layer in VASP, 2 runs (4 to 32 atoms): 337 to 2,331 s each on 16 vCPUs (AMD EPYC, Intel Xeon).", "r²SCAN levels of a strained layer, without and with spin–orbit coupling, in VASP, 2 runs (4 to 32 atoms): 89 to 685 s each on 16 vCPUs (AMD EPYC, Intel Xeon).", "r²SCAN relaxation of the superlattice in VASP, 2 runs (96 atoms): 1,112 to 1,349 s each on 60 vCPUs (AMD EPYC, Intel Xeon)."]}